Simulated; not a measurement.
{"formula": "Sr8Rh2Pd", "space_group": "P-1", "property": "Bader charges", "method": {"name": "r²SCAN, with Bader's analysis of the density", "program": "our DFT code", "known_error": "In our tests on over 100 crystals, our DFT code's and VASP's mean charges of an element differed by 0.01 e in the median, and by about 0.3 e at most, in perchlorates, where our DFT code's match a calculation with all the electrons."}, "notes": ["Sites are numbered by element in the order of the structure's list, and are given only where an element's atoms differ by 0.05 e or more.", "A Bader charge is not an oxidation state: in a salt it's usually smaller, and in an alloy it also counts how the atoms share the space.", "Our own script averages the atoms' charges, and gives any maximum of the density on a bond between two like atoms of a non-metal or metalloid to those atoms.", "Electrons between the atoms, as in an electride, count as an atom's unless the density has a maximum there."], "caution": "The crystal's structure or ground state is in some doubt; see the notes after the results.", "values": {"mean_charges_e": {"Sr": 0.88, "Rh": -2.36, "Pd": -2.35}, "charges_of_unlike_sites_e": {"Sr1": 0.98, "Sr2": 0.77, "Sr3": 0.82, "Sr4": 0.97}, "mean_basin_volumes_Å3": {"Sr": 34.9, "Rh": 52.7, "Pd": 58.3}}, "structure": {"cell": {"a": 6.675, "b": 8.069, "c": 8.497, "alpha": 78.14, "beta": 88.51, "gamma": 81.51}, "sites": [["Sr", "2i", 0.199, 0.1911, 0.7008], ["Sr", "2i", 0.2248, 0.1593, 0.2231], ["Sr", "2i", 0.2668, 0.6592, 0.0846], ["Sr", "2i", 0.3141, 0.666, 0.5823], ["Rh", "2i", 0.1398, 0.4543, 0.3982], ["Pd", "1a", 0, 0, 0]], "relaxed_in": "r²SCAN", "starting_structure": "a calculated one from the Alexandria database"}, "ground_state": {"method": "r²SCAN", "program": "our DFT code", "energy_above_hull_meV_per_atom": 51, "magnetic_order": "ferromagnetic", "kind_of_order_is_decided_in_this_method": false}, "notes_on_the_results": {"notes": ["The remaining notes are on the crystal's structure and ground state.", "The magnetic order is undecided, since a rougher run with opposed spins, which are slight within the atomic spheres, ended near or below parallel spins and wasn't followed up. DFT often gives a metal weak moments that the real one lacks, so this one's may not be real."]}, "run_times": {"this_property": ["Our DFT code, r²SCAN single point with Bader charges (11 atoms, 216 k-points, spin-polarised): 2.5 min on 16 vCPUs (AMD EPYC)."]}}